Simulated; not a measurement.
{"formula": "NaHf2(AsO4)3", "space_group": "R-3c", "property": "point defect", "of": {"defect": "Mg on Na's site"}, "method": {"name": "HSE06 supercell at one k-point, with the atoms held where r²SCAN left them after a search in PBEsol, and corrected for its size", "program": "VASP 6.6.1, with our DFT code for the band gap and the permittivities, and pydefect 0.10.1 for the correction"}, "notes": ["Charges from +1 to −1 were calculated, in a supercell of 108 atoms whose images lie 9.3 Å apart. There, at one mean-value k-point, away from Γ, VASP relaxed eleven defect structures with PBEsol, and then, with r²SCAN, the best at each charge that the defect held. A relaxation stops, often at its first step in the second functional, once it is predicted to gain under 4 meV more in the first or 8 meV in the second, and that gain is counted. One that runs out of steps may have up to 50 meV left. The size correction (after Kumagai and Oba) uses a static permittivity of 8.4 to 9.5 by axis.", "VASP then ran HSE06 on three of the defect's structures and on the perfect cell, with the atoms held. Those are the states that were stable in r²SCAN or might become so, and the hybrid hasn't tested any other charge. The valence-band top is the perfect cell's highest level, moved by r²SCAN's step from its k-point to the true top, and the gap of 6.2 eV is HSE06's by our DFT code. These values leave out spin–orbit coupling, which hardly changes the ground state's gap.", "This Mg has its usual valence at a charge of +1, so at −1 the last electrons may be trapped on the host's atoms beside it, or lie in its own 3s shell. Only the nearest neighbours are listed, so longer bonds may be left out.", "The remaining notes are on the crystal's structure and ground state.", "The gap in r²SCAN is typically 20 to 30% too narrow, by our tests."], "caution": "Some of these results are doubtful; see the notes after them.", "structure": {"cell": {"a": 9.168, "c": 22.932}, "sites": [["Na", "6b", 0, 0, 0], ["Hf", "12c", 0, 0, 0.1426], ["As", "18e", 0.2909, 0, 0.25], ["O", "36f", 0.0111, 0.1923, 0.1902], ["O", "36f", 0.0227, 0.1838, 0.9166]], "relaxed_in": "r²SCAN", "starting_structure": "a calculated one from the Materials Cloud three-dimensional crystals database, as copied in the data set Massive Atomic Diversity"}, "values": {"host_band_gap_eV": 6.2, "stable_charges": [1, -1], "transition_levels": [{"charges": "+1/-1", "above_valence_band_eV": 4.36, "below_conduction_band_eV": 1.84}]}, "ground_state": {"method": "r²SCAN", "program": "our DFT code", "energy_above_hull_meV_per_atom": 0, "magnetic_order": "none"}, "notes_on_the_results": {"notes": ["As the Fermi level rises through the gap, the defect's charge goes from +1 to −1. (+1/−1) lies 4.36 eV above the valence-band top and 1.84 eV below the conduction-band bottom. It takes more than one electron at once (negative U), and there the charge 0 lies 0.47 eV higher.", "Counting from the valence-band top, the study from r²SCAN's energies, in the same gap, has (+1/−1) at 4.22 eV.", "At a charge of +1, it has 6 O at 2.24 to 2.37 Å, where Na had 6 O at 2.49 Å. At a charge of −1, it has 6 O at 1.95 to 2.52 Å, where Na had 6 O at 2.49 Å, and one O atom has moved 1.0 Å off its site.", "HSE06 often makes so wide a gap too narrow, by a few tenths of an eV or, in the widest, by over 2 eV, so levels may lie further from one edge or both than is given, and one just inside the true gap may be missed."], "on_the_method": {"known_error": "Twenty donors' levels were 0.13 eV from measured ones on average, but the eight deeper than 0.1 eV were 0.3 off and the worst 1.2."}}, "run_times": {"this_property": ["Our DFT code, HSE06 single point (36 atoms, 2×2×2 k-mesh): 71 s on 16 vCPUs (AMD EPYC).", "Our DFT code, r²SCAN single point with band energies (36 atoms, 50 k-points, bands at 4 k-points): 10 s on 16 vCPUs (AMD EPYC).", "Our DFT code, r²SCAN DFPT Γ-point phonons, permittivity and Born charges with their ground state (36 atoms, 16 k-points, further k-points of its own for the field's response): 96 s on 16 vCPUs (AMD EPYC).", "pydefect, finite-size charge corrections, 12 runs: 2 to 3 s each on 4 vCPUs, summing to 27 s.", "Its runs, timed or not, include those on the perfect crystal, and the semilocal search for the defect's structures."]}}